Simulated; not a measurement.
{"material": "Au₇In₃ with Ga on 7 of 18 In sites", "family": "alloyed compounds of solder joints and wire bonds", "design": {"compound": "Au7In3", "pad_additive": "none", "pad_percent": 40, "solder_additive": "Ga", "solder_percent": 40}, "formula": "Au42In11Ga7", "started_from": "a measured structure of the plain compound (Journal of the Less Common Metals, 1975; Crystallography Open Database 1510587)", "space_group_of_that_start": "P-3", "method": "r²SCAN, at 0 K, with the cell and atoms relaxed and without spin–orbit coupling", "check_against_measurements": {"summary": "For plain compounds the change of volume passed its check against diffraction, where differences between two missed by 1.6 percentage points (root mean square, 106 crystals), or 2.1 for those of Fe and Co (19). So did an additive's effect on it in alloys without Fe or Co, missing by 0.8 in 10 series. The heat was compared with calorimetry on 52 crystals, and on 11 additions, whose effects it missed by 3.7 kJ for each mole of atoms, against a bar of 2.5, and the energy above rivals is unchecked.", "properties": {"change of volume": {"bar": "missed, with an error in an additive's effect of 1.01 percentage points in alloys with Fe or Co, the only ones that missed, against a bar of 1 and 1.7 for predicting no change", "least_change_taken_as_resolved": "2.2 percentage points"}, "heat of reaction": {"bar": "missed, with an error in a change of 11 kJ for each mole of atoms, against a bar of 8 and 27 for predicting no change", "least_change_taken_as_resolved": "11.1 kJ/mol of atoms"}}}, "warnings": "The compound is in the lowest of the ordered structures that were tried, which isn't always the one that is known, and it may form only when hot or under pressure. Most measured compounds of Cu, Ni, Fe and Co give out more heat than is calculated, so a positive heat needn't mean that one doesn't form. The rivals are the elements and a list of binary compounds, calculated in the same way, with no solid solutions or ternary compounds. Phonons aren't tested.", "volume_change_on_forming_from_the_solid_elements_percent": -3.45, "heat_of_formation_kJ_per_mole_of_atoms": -13.63, "energy_above_its_rivals_kJ_per_mole_of_atoms": 1.37, "rivals_lowest_mixture_by_shares_of_the_atoms": {"Au10In3": 0.674, "Au7In3": 0.093, "AuGa": 0.233}, "largest_move_of_an_atom_on_relaxing_angstrom": 0.77, "largest_strain_of_the_cells_shape_percent": 1.5, "passes_the_test_of_stability": false, "test_of_stability": "On relaxing, no atom moves by over 0.6 Å and the cell's shape strains by at most 12%. The crystal also lies at most 5 kJ for each mole of atoms above its rivals, or, if the compound without additives already lies above its own rivals, at most 5 kJ more than that.", "volume_cubic_angstrom_per_atom": 18.665, "density_g_per_cm3": 14.863, "structure_before_relaxing": {"cell_angstrom": [[8.5978, 0.0, 0.0], [0.0, 12.3425, 0.0], [0.0, -6.1712, 10.6889]], "symbols": ["Au", "Au", "Au", "Au", "Au", "Au", "Au", "Au", "Au", "Au", "Au", "Au", "Au", "Au", "Au", "Au", "Au", "Au", "Au", "Au", "Au", "Au", "Au", "Au", "Au", "Au", "Au", "Au", "Au", "Au", "Au", "Au", "Au", "Au", "Au", "Au", "Au", "Au", "Au", "Au", "Au", "Au", "Ga", "Ga", "Ga", "In", "In", "In", "In", "In", "In", "In", "In", "In", "In", "Ga", "Ga", "In", "Ga", "Ga"], "fractional_positions": [[0.0, 0.0, 0.0], [0.5, 0.0, 0.0], [0.175, 0.33333, 0.66667], [0.825, 0.66667, 0.33333], [0.688, 0.33333, 0.66667], [0.312, 0.66667, 0.33333], [0.425, 0.013, 0.233], [0.575, 0.987, 0.767], [0.425, 0.767, 0.78], [0.575, 0.233, 0.22], [0.425, 0.22, 0.987], [0.575, 0.78, 0.013], [0.083, 0.037, 0.244], [0.917, 0.963, 0.756], [0.083, 0.756, 0.793], [0.917, 0.244, 0.207], [0.083, 0.207, 0.963], [0.917, 0.793, 0.037], [0.629, 0.087, 0.445], [0.371, 0.913, 0.555], [0.629, 0.555, 0.642], [0.371, 0.445, 0.358], [0.629, 0.358, 0.913], [0.371, 0.642, 0.087], [0.294, 0.108, 0.471], [0.706, 0.892, 0.529], [0.294, 0.529, 0.637], [0.706, 0.471, 0.363], [0.294, 0.363, 0.892], [0.706, 0.637, 0.108], [0.126, 0.108, 0.686], [0.874, 0.892, 0.314], [0.126, 0.314, 0.422], [0.874, 0.686, 0.578], [0.126, 0.578, 0.892], [0.874, 0.422, 0.108], [0.794, 0.139, 0.704], [0.206, 0.861, 0.296], [0.794, 0.296, 0.435], [0.206, 0.704, 0.565], [0.794, 0.565, 0.861], [0.206, 0.435, 0.139], [0.754, 0.022, 0.186], [0.246, 0.978, 0.814], [0.754, 0.814, 0.836], [0.246, 0.186, 0.164], [0.754, 0.164, 0.978], [0.246, 0.836, 0.022], [0.956, 0.14, 0.498], [0.044, 0.86, 0.502], [0.956, 0.502, 0.642], [0.044, 0.498, 0.358], [0.956, 0.358, 0.86], [0.044, 0.642, 0.14], [0.457, 0.167, 0.694], [0.543, 0.833, 0.306], [0.457, 0.306, 0.473], [0.543, 0.694, 0.527], [0.457, 0.527, 0.833], [0.543, 0.473, 0.167]]}, "structure_after_relaxing": {"cell_angstrom": [[8.5375, 0.0528, 0.074], [0.0734, 12.2647, 0.0793], [0.0538, -6.0628, 10.657]], "symbols": ["Au", "Au", "Au", "Au", "Au", "Au", "Au", "Au", "Au", "Au", "Au", "Au", "Au", "Au", "Au", "Au", "Au", "Au", "Au", "Au", "Au", "Au", "Au", "Au", "Au", "Au", "Au", "Au", "Au", "Au", "Au", "Au", "Au", "Au", "Au", "Au", "Au", "Au", "Au", "Au", "Au", "Au", "Ga", "Ga", "Ga", "In", "In", "In", "In", "In", "In", "In", "In", "In", "In", "Ga", "Ga", "In", "Ga", "Ga"], "fractional_positions": [[0.04528, 0.01288, -0.00844], [0.53407, 0.0003, 0.00048], [0.16816, 0.32004, 0.66008], [0.83396, 0.65905, 0.33053], [0.67209, 0.34926, 0.68267], [0.33439, 0.67018, 0.32926], [0.45233, -0.02838, 0.21154], [0.54441, 1.01702, 0.77969], [0.42311, 0.79019, 0.77117], [0.55499, 0.21151, 0.24348], [0.45646, 0.23799, 1.01536], [0.56126, 0.75816, -0.01829], [0.08966, 0.03166, 0.23279], [0.88822, 0.955, 0.75892], [0.0863, 0.7652, 0.78809], [0.89223, 0.2158, 0.20681], [0.129, 0.20838, 0.9491], [0.89063, 0.82043, 0.0201], [0.65401, 0.0841, 0.43471], [0.35515, 0.90171, 0.56248], [0.65252, 0.58557, 0.68819], [0.35887, 0.43497, 0.36453], [0.64717, 0.36362, 0.92643], [0.33591, 0.6421, 0.07971], [0.32367, 0.13848, 0.44298], [0.6928, 0.87581, 0.53478], [0.32473, 0.53241, 0.66873], [0.68556, 0.44391, 0.30834], [0.31648, 0.36225, 0.88286], [0.64949, 0.68501, 0.15905], [0.10754, 0.0914, 0.68028], [0.87783, 0.87809, 0.29339], [0.10509, 0.30943, 0.42207], [0.87405, 0.68576, 0.57849], [0.12295, 0.57799, 0.87843], [0.89631, 0.40948, 0.10599], [0.77336, 0.13266, 0.68604], [0.21643, 0.87673, 0.31531], [0.77238, 0.32433, 0.45589], [0.21295, 0.66873, 0.54591], [0.79491, 0.56592, 0.90954], [0.22483, 0.44481, 0.14297], [0.75402, 0.01789, 0.19524], [0.23903, 0.97813, 0.80095], [0.74294, 0.81781, 0.83103], [0.24532, 0.1964, 0.1691], [0.77252, 0.16437, 0.97593], [0.2425, 0.83048, 0.01367], [0.97189, 0.12793, 0.48691], [0.03496, 0.84689, 0.49699], [0.96894, 0.50738, 0.65095], [0.02699, 0.48424, 0.35074], [0.96661, 0.34395, 0.85096], [0.01203, 0.63991, 0.12302], [0.44355, 0.16063, 0.66579], [0.52204, 0.86528, 0.35479], [0.47252, 0.33907, 0.49688], [0.54745, 0.65864, 0.51184], [0.47425, 0.52342, 0.85047], [0.53096, 0.48767, 0.15428]]}, "additives_sites": "One ordered arrangement, the lowest that the learned potential PET-MAD found on relaxing candidates. It also gave the starting volume.", "unused_percentage": "Where the design's additive is \"none\", nothing is added, and the percentage beside it has no effect.", "run_times": ["search of arrangements with the learned potential PET-MAD (60 atoms): 385 s on 16 vCPUs (Intel Xeon).", "r²SCAN relaxation of the cell (60 atoms): 4,868 s on 16 vCPUs (AMD EPYC).", "r²SCAN relaxation of the cell, 2 runs (60 atoms): 4,882 to 5,008 s each on 60 vCPUs (AMD EPYC).", "r²SCAN bands in the DFT code (60 atoms): 292 s on 60 vCPUs (AMD EPYC)."]}